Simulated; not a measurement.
{"formula": "SrFe4Sb12", "space_group": "Im-3", "property": "shifts of the vibrations at Γ with pressure", "method": {"name": "harmonic modes at Γ, from force constants by displacements in r²SCAN, in cells with 2% less and more volume, with the shape and atoms relaxed, in the same magnetic order", "program": "The DFT code, with our own scripts for the modes and their slopes", "known_error": "In our only test on a metal, Sb, the slope was nearly twice the measured one, while in 14 insulators without moments, half of 62 measured slopes, all under 10 cm⁻¹ per GPa, were met within 0.4."}, "notes": ["A Grüneisen parameter is −d ln ν/d ln V, and a slope is that times the frequency over the bulk modulus, both at zero pressure and 0 K.", "In our tests, two codes' Grüneisen parameters differed by up to 0.15 for lines above 170 cm⁻¹, and mostly by up to 0.4 for those from 90 to 150, and none under 90 was compared. For a line near 90 cm⁻¹ that pressure softens fast, they were −5.9 and −4.4.", "In our tests on 20 non-magnetic metals in r²SCAN, 1.5 times the k-points along each axis changed the highest line's Grüneisen parameter by 3% or less in 18, and by 10 and 14% in the other two.", "The k-points can move a metal's low modes far: in our tests a denser mesh raised one by half in one metal, and made a large imaginary one real in another.", "The values leave out spin–orbit coupling.", "The remaining notes are on the crystal's structure and ground state.", "r²SCAN puts the magnetic metals Cr, Fe and Co too low in energy beside many of their compounds, so one that has been made can seem unstable, most of all where that element is among its competing phases.", "r²SCAN can give a metal moments that are too large, or that the real one lacks, and can choose the wrong order."], "caution": "Some of these results are doubtful; see the notes after them.", "values": {"highest_mode_slope_cm-1_per_GPa": 7.1, "highest_mode_gruneisen_parameter": 1.98, "least_gruneisen_parameter_of_modes_from_50_cm-1": -2.3, "modes": [{"frequency_cm-1": 73, "symmetry": "Tu", "allowed_in": "infrared", "gruneisen_parameter": 1.5, "slope_cm-1_per_GPa": 1.5, "kinetic_energy_and_motion": "Sb 63%, Sr 35%"}, {"frequency_cm-1": 87, "symmetry": "Tg", "allowed_in": "Raman", "gruneisen_parameter": -2.3, "slope_cm-1_per_GPa": -2.8, "kinetic_energy_and_motion": "Sb 100%"}, {"frequency_cm-1": 95, "symmetry": "Tg", "allowed_in": "Raman", "gruneisen_parameter": 1.0, "slope_cm-1_per_GPa": 1.3, "kinetic_energy_and_motion": "Sb 100%"}, {"frequency_cm-1": 99, "symmetry": "Tu", "allowed_in": "infrared", "gruneisen_parameter": 1.7, "slope_cm-1_per_GPa": 2.4, "kinetic_energy_and_motion": "Sb 59%, Sr 38%"}, {"frequency_cm-1": 105, "symmetry": "Au", "allowed_in": "neither Raman nor infrared", "gruneisen_parameter": 0.7, "slope_cm-1_per_GPa": 1.1, "kinetic_energy_and_motion": "Sb 80%, Fe 20%"}, {"frequency_cm-1": 119, "symmetry": "Tu", "allowed_in": "infrared", "gruneisen_parameter": 1.6, "slope_cm-1_per_GPa": 2.8, "kinetic_energy_and_motion": "Sb 89%"}, {"frequency_cm-1": 124, "symmetry": "Eu", "allowed_in": "neither Raman nor infrared", "gruneisen_parameter": 1.3, "slope_cm-1_per_GPa": 2.2, "kinetic_energy_and_motion": "Sb 83%, Fe 17%"}, {"frequency_cm-1": 127, "symmetry": "Tg", "allowed_in": "Raman", "gruneisen_parameter": 1.2, "slope_cm-1_per_GPa": 2.1, "kinetic_energy_and_motion": "Sb 100%"}, {"frequency_cm-1": 128, "symmetry": "Eg", "allowed_in": "Raman", "gruneisen_parameter": 2.1, "slope_cm-1_per_GPa": 3.7, "kinetic_energy_and_motion": "Sb 100%"}, {"frequency_cm-1": 138, "symmetry": "Tg", "allowed_in": "Raman", "gruneisen_parameter": 1.9, "slope_cm-1_per_GPa": 3.7, "kinetic_energy_and_motion": "Sb 100%"}, {"frequency_cm-1": 143, "symmetry": "Tu", "allowed_in": "infrared", "gruneisen_parameter": 1.8, "slope_cm-1_per_GPa": 3.6, "kinetic_energy_and_motion": "Sb 90%"}, {"frequency_cm-1": 149, "symmetry": "Ag", "allowed_in": "Raman", "gruneisen_parameter": 1.8, "slope_cm-1_per_GPa": 3.8, "kinetic_energy_and_motion": "Sb 100%"}, {"frequency_cm-1": 153, "symmetry": "Tu", "allowed_in": "infrared", "gruneisen_parameter": 1.6, "slope_cm-1_per_GPa": 3.4, "kinetic_energy_and_motion": "Sb 87%"}, {"frequency_cm-1": 154, "symmetry": "Ag", "allowed_in": "Raman", "gruneisen_parameter": 1.8, "slope_cm-1_per_GPa": 3.8, "kinetic_energy_and_motion": "Sb 100%"}, {"frequency_cm-1": 159, "symmetry": "Eg", "allowed_in": "Raman", "gruneisen_parameter": 1.9, "slope_cm-1_per_GPa": 4.3, "kinetic_energy_and_motion": "Sb 100%"}, {"frequency_cm-1": 227, "symmetry": "Au", "allowed_in": "neither Raman nor infrared", "gruneisen_parameter": 1.86, "slope_cm-1_per_GPa": 5.9, "kinetic_energy_and_motion": "Fe 80%, Sb 20%; stretches Fe–Sb"}, {"frequency_cm-1": 231, "symmetry": "Tu", "allowed_in": "infrared", "gruneisen_parameter": 1.74, "slope_cm-1_per_GPa": 5.6, "kinetic_energy_and_motion": "Fe 87%; stretches Fe–Sb"}, {"frequency_cm-1": 246, "symmetry": "Tu", "allowed_in": "infrared", "gruneisen_parameter": 1.81, "slope_cm-1_per_GPa": 6.2, "kinetic_energy_and_motion": "Fe 94%; stretches Fe–Sb"}, {"frequency_cm-1": 246, "symmetry": "Eu", "allowed_in": "neither Raman nor infrared", "gruneisen_parameter": 2.14, "slope_cm-1_per_GPa": 7.3, "kinetic_energy_and_motion": "Fe 83%, Sb 17%; stretches Fe–Sb"}, {"frequency_cm-1": 258, "symmetry": "Tu", "allowed_in": "infrared", "gruneisen_parameter": 1.98, "slope_cm-1_per_GPa": 7.1, "kinetic_energy_and_motion": "Fe 88%; stretches Fe–Sb"}], "bulk_modulus_GPa": 72}, "measured": ["Measured: bulk modulus 91 GPa (filled skutterudite, 300 K, high-pressure synchrotron powder XRD)."], "structure": {"cell": {"a": 9.224}, "sites": [["Sr", "2a", 0, 0, 0], ["Fe", "8c", 0.25, 0.25, 0.25], ["Sb", "24g", 0, 0.1606, 0.3381]], "relaxed_in": "r²SCAN", "starting_structure": "a calculated one from the Materials Project"}, "ground_state": {"method": "r²SCAN", "program": "dft", "energy_above_hull_meV_per_atom": 41, "magnetic_order": "antiferromagnetic"}, "notes_on_the_results": {"notes": ["If it's really a metal, free electrons largely hide the infrared lines.", "A separate calculation of its harmonic spectrum, by frozen waves, found no imaginary mode at its own wavevectors."]}, "run_times": {"this_property": ["r²SCAN relaxation in a fixed cell, 3 runs (34 atoms, 128 k-points, spin-polarised, 3 steps): 55 to 77 s each on 16 vCPUs (AMD EPYC), summing to 3.4 min.", "r²SCAN finite-difference Γ-point phonons with their ground state, 3 runs (34 atoms, 128 k-points, spin-polarised): 2.9 to 4.5 h each on 16 vCPUs (Intel Xeon), summing to 10 h.", "Together these used 166 vCPU-hours."]}}